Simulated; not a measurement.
{"conductor": "CoSi (B20)", "space_group": "P2_13 (198)", "shape": "a free-standing (100) film with both faces ending in Co and Si that, as cut, lies 0.87 Å above the next layer, of Co and Si", "atoms_in_the_bare_cut's_repeat": "Co10Si10", "cover_on_the_upper_face": "Cl", "nominal_thickness_nm_at_r²SCAN's_lattice": 1.1, "series": ["The (100) films of CoSi (B20) with both faces ending in Co and Si that, as cut, lies 0.87 Å above the next layer, of Co and Si, with Cl on the upper face", "Covers on the 1.10 nm (100) film of CoSi (B20) with both faces ending in Co and Si that, as cut, lies 0.87 Å above the next layer, of Co and Si"], "about": "The ballistic conductance counts the channels that are open along the current, with the atoms at rest. It's the most that this perfect periodic structure could pass, with ideal contacts, and isn't a resistivity: a real line conducts far less once it's longer than a mean free path, and roughness can scatter its surface's states most.", "method": "Plane-wave PAW DFT in VASP, in r²SCAN, PBEsol, RPBE and PBEsol+SOC, at 450 eV, with the datasets Si, Cl and Co, about 13 Å of vacuum and no dipole correction. The structure is r²SCAN's, and in PBEsol and RPBE it's scaled evenly to that method's own bulk volume, without being relaxed again. PBEsol+SOC adds spin–orbit coupling to PBEsol's converged potential, without further self-consistency. The self-consistent run, which gives the work function, has a Gaussian smearing of 0.06 eV, and k-points that span 60 Å or more. In its fixed potential we took the bands and their slopes at 392 k-points in r²SCAN. Our own script then continued each level linearly across its cell of that mesh, found the chemical potential at 300 K, and averaged the number of open channels over the electrons' energies. The bulk's values are calculated likewise, along the same direction. The nominal thickness is that of a layer that holds the conductor's atoms at the bulk's mean volume for an atom. The adsorption energy is over the bare film and half of a molecule of Cl2, at 0 K and with no zero-point energy, so a negative one binds. 1 fΩ m² is 10⁻¹⁵ Ω m², and one quantum is 77.5 µS.", "structure_found_by": "It's a flat cut through the crystal. It keeps r²SCAN's bulk lattice along its plane, in the shortest repeat. PBEsol relaxed all its atoms, both as cut and from a shaken start with no symmetry. The shaken one ended no lower, to within 7 meV, so r²SCAN then relaxed the other. Longer repeats and other packings weren't searched, so it needn't be the lowest form, and a real film might reconstruct or break up. One Cl atom in each repeat was then set on the upper face at 6 places in turn, and the whole film was shaken and relaxed in PBEsol. Those ended up to 0.04 eV apart, and r²SCAN relaxed the lowest, in any symmetry that it nearly had and that cost it no energy. It did the same for the next that was over 0.02 eV higher, and this is the lower of the two. Other coverages, other orders and starts beneath the face weren't tried. The cover has one atom in each repeat of the bare film, or 5.2 per nm². It's perfectly ordered, so it changes the bands but scatters nothing. Its atoms lie 4.4 Å apart, in rows that are 4.4 Å apart and run at 0° to [010] and 90° to [001]. r²SCAN's relaxation has 0.1 eV of smearing, and k-points that span 40 Å or more. With those it also tried a start with parallel moments and one with mixed signs. The cell is 0.123 eV lower with moments, so it was relaxed again with them, and the other methods start from those. Each method's final run also started from larger moments, whose state is taken, with no further relaxation, if it's over 3 meV lower. Another magnetic order may be lower still. The bare film, with which it's compared, is magnetic.", "tests": "Our sums gave free electrons' exact conductance within 1% in one, two and three dimensions, but they can miscount at a node or a small gap, usually upwards, unless the mesh there is very fine. Several metals' bulk conductances are within about 1% of those that a second code, our DFT code, gave by another method, and CoSi's and CuAl2's within 3%. A finer mesh moved most tested bulks' by at most about 1%. In seven films, of Cu, Ru, Mo, NiAl, MoP, CoSi and NbAs, a cutoff of 600 eV, 5 Å more vacuum, denser k-points or a finer mesh for the bands moved r²SCAN's conductance by at most 1.1%, its excess energy by 0.4% and its work function by 0.03 eV (0.7%). ", "lab_check": "The conductance hasn't been checked against measurements. The work functions missed our check, on 24 clean faces of ten elements, in films of 1.5 nm or more, against Derry, Kern and Worth's recommended values (as arXiv:1902.07811 quotes them). On average r²SCAN's were 0.28 eV (5.9%) off, PBEsol's 0.20 eV (4.2%) and RPBE's 0.41 eV (8.7%), mostly too low, where our mark was 5%. Their changes between faces were 38 to 43% off, against a mark of 35%, though about 89% had the right sign.", "doubts": ["Some of these results are doubtful; see the notes after them."], "results": {"r²SCAN": {"ballistic_conductance_along": {"[010]": {"in_quanta_of_2e2_over_h_per_nm_of_width": 3.2, "per_area_of_the_cross_section_per_fOhm_m2": 0.226, "the_bulk's_per_fOhm_m2": 0.0657, "over_the_bulk's": 3.45, "over_the_bare_film's": 0.892, "quanta_with_the_chemical_potential_shifted_by_eV": {"-0.2": 3.53, "-0.1": 3.16, "+0.1": 3.18, "+0.2": 3.11}, "percent_in_the_up_spin": 41, "conductivity_over_the_bulk's_if_all_states_had_one_lifetime": 4.98}, "[001]": {"in_quanta_of_2e2_over_h_per_nm_of_width": 1.94, "per_area_of_the_cross_section_per_fOhm_m2": 0.137, "the_bulk's_per_fOhm_m2": 0.0657, "over_the_bulk's": 2.08, "over_the_bare_film's": 0.833, "quanta_with_the_chemical_potential_shifted_by_eV": {"-0.2": 2.93, "-0.1": 2.29, "+0.1": 2.06, "+0.2": 2.19}, "percent_in_the_up_spin": 52, "conductivity_over_the_bulk's_if_all_states_had_one_lifetime": 1.85}}, "density_of_states_at_the_chemical_potential_per_eV_and_atom_of_the_conductor": 0.284, "the_bulk's_density_of_states": 0.141, "mean_of_the_two_faces'_work_functions_eV": 4.93, "adsorption_energy_eV_per_atom": -2.0, "moments_in_the_atoms'_spheres_muB": {"least": -0.53, "most": 0.88, "sum": 0.0}}, "PBEsol": {"lengths_scaled_by": 1.0007, "ballistic_conductance_along": {"[010]": {"in_quanta_of_2e2_over_h_per_nm_of_width": 3.71, "per_area_of_the_cross_section_per_fOhm_m2": 0.262, "the_bulk's_per_fOhm_m2": 0.0757, "over_the_bulk's": 3.46, "over_the_bare_film's": 0.738, "quanta_with_the_chemical_potential_shifted_by_eV": {"-0.2": 5.03, "-0.1": 3.91, "+0.1": 4.2, "+0.2": 3.42}, "conductivity_over_the_bulk's_if_all_states_had_one_lifetime": 2.44}, "[001]": {"in_quanta_of_2e2_over_h_per_nm_of_width": 2.92, "per_area_of_the_cross_section_per_fOhm_m2": 0.207, "the_bulk's_per_fOhm_m2": 0.0757, "over_the_bulk's": 2.73, "over_the_bare_film's": 0.612, "quanta_with_the_chemical_potential_shifted_by_eV": {"-0.2": 3.23, "-0.1": 3.45, "+0.1": 3.16, "+0.2": 2.53}, "conductivity_over_the_bulk's_if_all_states_had_one_lifetime": 1.83}}, "density_of_states_at_the_chemical_potential_per_eV_and_atom_of_the_conductor": 0.569, "the_bulk's_density_of_states": 0.159, "mean_of_the_two_faces'_work_functions_eV": 4.98, "adsorption_energy_eV_per_atom": -1.98, "moments_in_the_atoms'_spheres_muB": "none"}, "RPBE": {"lengths_scaled_by": 1.0161, "ballistic_conductance_along": {"[010]": {"in_quanta_of_2e2_over_h_per_nm_of_width": 3.69, "per_area_of_the_cross_section_per_fOhm_m2": 0.257, "the_bulk's_per_fOhm_m2": 0.0754, "over_the_bulk's": 3.41, "over_the_bare_film's": 0.884, "quanta_with_the_chemical_potential_shifted_by_eV": {"-0.2": 4.78, "-0.1": 3.94, "+0.1": 3.98, "+0.2": 3.24}, "percent_in_the_up_spin": 50, "conductivity_over_the_bulk's_if_all_states_had_one_lifetime": 2.67}, "[001]": {"in_quanta_of_2e2_over_h_per_nm_of_width": 2.75, "per_area_of_the_cross_section_per_fOhm_m2": 0.192, "the_bulk's_per_fOhm_m2": 0.0754, "over_the_bulk's": 2.54, "over_the_bare_film's": 0.69, "quanta_with_the_chemical_potential_shifted_by_eV": {"-0.2": 3.51, "-0.1": 3.34, "+0.1": 3.15, "+0.2": 2.47}, "percent_in_the_up_spin": 49, "conductivity_over_the_bulk's_if_all_states_had_one_lifetime": 1.76}}, "density_of_states_at_the_chemical_potential_per_eV_and_atom_of_the_conductor": 0.595, "the_bulk's_density_of_states": 0.172, "mean_of_the_two_faces'_work_functions_eV": 4.88, "adsorption_energy_eV_per_atom": -1.65, "moments_in_the_atoms'_spheres_muB": {"least": -0.13, "most": 0.17, "sum": 0.27}}, "PBEsol+SOC": {"lengths_scaled_by": 1.0007, "ballistic_conductance_along": {"[010]": {"in_quanta_of_2e2_over_h_per_nm_of_width": 3.7, "per_area_of_the_cross_section_per_fOhm_m2": 0.261, "the_bulk's_per_fOhm_m2": 0.0743, "over_the_bulk's": 3.52, "over_the_bare_film's": 0.742, "quanta_with_the_chemical_potential_shifted_by_eV": {"-0.2": 4.96, "-0.1": 3.85, "+0.1": 4.19, "+0.2": 3.41}, "conductivity_over_the_bulk's_if_all_states_had_one_lifetime": 2.48}, "[001]": {"in_quanta_of_2e2_over_h_per_nm_of_width": 2.91, "per_area_of_the_cross_section_per_fOhm_m2": 0.206, "the_bulk's_per_fOhm_m2": 0.0743, "over_the_bulk's": 2.77, "over_the_bare_film's": 0.619, "quanta_with_the_chemical_potential_shifted_by_eV": {"-0.2": 3.22, "-0.1": 3.39, "+0.1": 3.13, "+0.2": 2.51}, "conductivity_over_the_bulk's_if_all_states_had_one_lifetime": 1.84}}, "density_of_states_at_the_chemical_potential_per_eV_and_atom_of_the_conductor": 0.572, "the_bulk's_density_of_states": 0.158}}, "agreement_on_the_conductance_per_area": {"[010]": {"range_across_methods_as_percent_of_their_mean": 14, "it_is": "above the bulk's in every method"}, "[001]": {"range_across_methods_as_percent_of_their_mean": 38, "it_is": "above the bulk's in every method"}}, "inside_the_film": {"about": "In r²SCAN. The shares of the conductance along [010] weigh each state by its projections on the atoms' spheres, which favour d orbitals.", "layers": 20, "spacings_of_the_top_layers_in_the_bulk_and_here_A": [[0.047, -0.109], [0.821, 0.768], [0.047, 0.212]], "the_cover": {"atoms_per_nm2": 5.2, "height_over_the_conductor's_highest_atom_A": 1.9, "bonds_within_1.25_times_its_shortest_A": {"Si": [2.2], "Co": [2.4]}, "percent_of_the_conductance": 0.8}, "percent_of_the_conductance_by_layer_from_the_top": [["Co", 13.1], ["Si", 0.3], ["Si", 1.0], ["Co", 4.5], ["Co", 4.7], ["Si", 0.3], ["Si", 0.4], ["Co", 6.1], ["Co", 7.5], ["Si", 0.4], ["Si", 0.5], ["Co", 8.9], ["Co", 11.1], ["Si", 0.8], ["Si", 0.6], ["Co", 9.4], ["Co", 16.4], ["Si", 1.9], ["Si", 1.8], ["Co", 9.6]]}, "structure_in_r²SCAN": {"repeat_A": [[4.3833, 0.0, 0.0], [0.0, 4.3833, 0.0]], "currents'_directions": {"[010]": [1.0, 0.0, 0.0], "[001]": [0.0, 1.0, 0.0]}, "atoms_A": [["Co", 4.982, 5.016, 7.567], ["Si", 5.812, 2.834, 7.545], ["Si", 7.177, 5.084, 8.161], ["Co", 3.656, 2.85, 8.413], ["Co", 5.884, 3.786, 9.686], ["Si", 5.006, 5.935, 9.706], ["Si", 3.638, 3.764, 10.507], ["Co", 7.134, 6.002, 10.581], ["Co", 4.952, 5.07, 11.866], ["Si", 5.822, 2.926, 11.914], ["Si", 7.2, 5.128, 12.724], ["Co", 3.68, 2.881, 12.802], ["Co", 5.912, 3.802, 14.052], ["Si", 5.007, 5.94, 14.113], ["Si", 3.649, 3.727, 14.968], ["Co", 7.13, 5.973, 14.966], ["Co", 5.016, 5.082, 16.197], ["Si", 5.811, 2.942, 16.409], ["Si", 7.25, 4.992, 17.177], ["Co", 3.64, 2.838, 17.068], ["Cl", 2.964, 1.718, 19.077]], "their_moments_muB": [0.88, -0.03, -0.01, 0.09, 0.35, -0.01, -0.01, 0.22, 0.02, 0.01, 0.0, -0.42, -0.49, 0.01, 0.01, -0.53, -0.36, 0.01, 0.01, 0.37, 0.0]}, "notes_on_the_results": {"doubts": ["It has moments in r²SCAN, unlike the bulk in these runs. r²SCAN tends to overestimate a metal's moments, so they may be too large or spurious.", "The methods differ by over half on the largest moment, which is part of their spread."]}, "run_times": ["r²SCAN relaxation of a bulk crystal, in VASP, 2 runs (8 atoms): 38 to 70 s each on 16 vCPUs (AMD EPYC).", "r²SCAN bands of a bulk crystal, in VASP (8 atoms): 986 s on 32 vCPUs (Intel Xeon).", "PBEsol relaxation of a bulk crystal, in VASP, 2 runs (8 atoms): 15 to 37 s each on 16 vCPUs (AMD EPYC).", "PBEsol bands of a bulk crystal, in VASP (8 atoms): 560 s on 32 vCPUs (AMD EPYC).", "RPBE relaxation of a bulk crystal, in VASP, 2 runs (8 atoms): 25 to 71 s each on 16 vCPUs (AMD EPYC).", "RPBE bands of a bulk crystal, in VASP (8 atoms): 476 s on 32 vCPUs (Intel Xeon).", "PBEsol bands with spin–orbit coupling of a bulk crystal, in VASP (8 atoms): 2,521 s on 32 vCPUs (AMD EPYC).", "PBEsol relaxation of a film, in VASP, 10 runs (20 to 21 atoms): 297 to 3,865 s each on 16 vCPUs (AMD EPYC, Intel Xeon).", "r²SCAN relaxation of a film, in VASP, 6 runs (20 to 21 atoms): 702 to 4,534 s each on 16 vCPUs (AMD EPYC, Intel Xeon).", "r²SCAN single point of a film, in VASP, 9 runs (20 to 21 atoms): 1,682 to 7,172 s each on 16 vCPUs (AMD EPYC, Intel Xeon).", "r²SCAN relaxation of a film, in VASP, which ended unfinished, 3 runs (20 to 21 atoms): 2,350 to 6,923 s each on 16 vCPUs (AMD EPYC, Intel Xeon).", "r²SCAN bands of a film, in VASP, 2 runs (20 to 21 atoms): 8,274 to 13,926 s each on 16 vCPUs (AMD EPYC, Intel Xeon).", "r²SCAN single point of a bulk crystal, in VASP (8 atoms): 175 s on 16 vCPUs (AMD EPYC).", "PBEsol bands of a film, in VASP, 2 runs (20 to 21 atoms): 2,945 to 7,548 s each on 16 vCPUs (AMD EPYC, Intel Xeon).", "PBEsol single point of a film, in VASP, 3 runs (20 to 21 atoms): 901 to 3,989 s each on 16 vCPUs (AMD EPYC, Intel Xeon).", "PBEsol single point of a bulk crystal, in VASP (8 atoms): 135 s on 16 vCPUs (Intel Xeon).", "RPBE bands of a film, in VASP, 2 runs (20 to 21 atoms): 3,119 to 8,020 s each on 16 vCPUs (AMD EPYC, Intel Xeon).", "RPBE single point of a film, in VASP, 3 runs (20 to 21 atoms): 784 to 2,193 s each on 16 vCPUs (AMD EPYC).", "RPBE single point of a bulk crystal, in VASP (8 atoms): 84 s on 16 vCPUs (AMD EPYC).", "PBEsol bands with spin–orbit coupling of a film, in VASP, 2 runs (20 to 21 atoms): 4,112 to 10,608 s each on 16 vCPUs (AMD EPYC).", "PBEsol relaxation of a film, in VASP, which ended unfinished, 5 runs (21 atoms): 2,467 to 4,848 s each on 16 vCPUs (AMD EPYC, Intel Xeon).", "r²SCAN relaxation of a molecule, in VASP, 2 runs (2 atoms): 20 to 36 s each on 16 vCPUs (Intel Xeon).", "r²SCAN single point of a molecule, in VASP (2 atoms): 18 s on 16 vCPUs (AMD EPYC).", "PBEsol relaxation of a molecule, in VASP, 2 runs (2 atoms): 10 to 11 s each on 16 vCPUs (Intel Xeon).", "PBEsol single point of a molecule, in VASP (2 atoms): 6 s on 16 vCPUs (Intel Xeon).", "RPBE relaxation of a molecule, in VASP, 2 runs (2 atoms): 8 to 14 s each on 16 vCPUs (AMD EPYC).", "RPBE single point of a molecule, in VASP (2 atoms): 9 s on 16 vCPUs (AMD EPYC)."]}